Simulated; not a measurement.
{"formula": "Cr3Co2Ga2", "space_group": "R3m", "property": "Bader charges", "method": {"name": "r²SCAN, with Bader's analysis of the density", "program": "our DFT code", "known_error": "In our tests on over 100 crystals, our DFT code's and VASP's mean charges of an element differed by 0.01 e in the median, and by about 0.3 e at most, in perchlorates, where our DFT code's match a calculation with all the electrons."}, "notes": ["Sites are numbered by element in the order of the structure's list, and are given only where an element's atoms differ by 0.05 e or more.", "A Bader charge is not an oxidation state: in a salt it's usually smaller, and in an alloy it also counts how the atoms share the space.", "Our own script averages the atoms' charges, and gives any maximum of the density on a bond between two like atoms of a non-metal or metalloid to those atoms.", "Electrons between the atoms, as in an electride, count as an atom's unless the density has a maximum there.", "The remaining notes are on the crystal's structure and ground state.", "r²SCAN puts the magnetic metals Cr, Fe and Co too low in energy beside many of their compounds, so one that has been made can seem unstable, most of all where that element is among its competing phases.", "r²SCAN can give a metal moments that are too large, or that the real one lacks, and can choose the wrong order.", "r²SCAN's large moments on Cr made several metals' volumes over 5% too large in our tests."], "caution": "The crystal's structure or ground state is in some doubt; see the notes after the results.", "values": {"mean_charges_e": {"Cr": 0.33, "Co": -0.45, "Ga": -0.05}, "charges_of_unlike_sites_e": {"Cr1": 0.46, "Cr2": 0.19, "Cr3": 0.35, "Ga1": 0.04, "Ga2": -0.14}, "mean_basin_volumes_Å3": {"Cr": 11.7, "Co": 12.8, "Ga": 13.2}}, "structure": {"cell": {"a": 4.093, "c": 18.027}, "sites": [["Cr", "3a", 0, 0, 0], ["Cr", "3a", 0, 0, 0.2768], ["Cr", "3a", 0, 0, 0.5703], ["Co", "3a", 0, 0, 0.1387], ["Co", "3a", 0, 0, 0.711], ["Ga", "3a", 0, 0, 0.4196], ["Ga", "3a", 0, 0, 0.8501]], "relaxed_in": "r²SCAN", "starting_structure": "a calculated one from the Open Quantum Materials Database"}, "ground_state": {"method": "r²SCAN", "program": "our DFT code", "energy_above_hull_meV_per_atom": 71, "magnetic_order": "antiferromagnetic", "kind_of_order_is_decided_in_this_method": false}, "notes_on_the_results": {"notes": ["The remaining notes are on the crystal's structure and ground state.", "The magnetic order is undecided, since the lowest states are too close to rank with confidence."]}, "run_times": {"this_property": ["Our DFT code, r²SCAN single point with Bader charges (14 atoms, 675 k-points, spin-polarised): 51 s on 16 vCPUs (Intel Xeon)."]}}